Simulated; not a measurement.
{"formula": "K2GeSe2S", "space_group": "P-1", "property": "relaxed structure and formation energy", "method": {"name": "r²SCAN+rVV10", "program": "dft"}, "notes": ["The hull is built from a list of measured and predicted phases of these elements, in the same method. Most of those were relaxed by a learned potential and then loosely by DFT, which in a few left the potential's cell as it was.", "A label such as K1 counts that element's sites, in the structure's order.", "The formation energy is relative to bcc K, diamond Ge, trigonal Se and orthorhombic S₈.", "Our list of phases has no other structure of this formula, so none was compared.", "The gap in r²SCAN+rVV10 is typically 20 to 30% too narrow, by our tests."], "structure": {"cell": {"a": 6.742, "b": 7.372, "c": 8.337, "alpha": 75.33, "beta": 71.61, "gamma": 66.89}, "sites": [["K", "2i", 0.0967, 0.1968, 0.1313], ["K", "2i", 0.3444, 0.5561, 0.3154], ["Ge", "2i", 0.3666, 0.0552, 0.6827], ["Se", "2i", 0.163, 0.3809, 0.721], ["Se", "2i", 0.3758, 0.8108, 0.9171], ["S", "2i", 0.2822, 0.9622, 0.4749]], "relaxed_in": "r²SCAN+rVV10", "before_relaxation": {"source": "a calculated one from the Open Quantum Materials Database", "space_group": "P-1", "cell": {"a": 6.897, "b": 7.692, "c": 8.757, "alpha": 73.33, "beta": 68.25, "gamma": 63.57}, "sites": [["K", "2i", 0.0783, 0.1941, 0.124], ["K", "2i", 0.3287, 0.5579, 0.3216], ["Ge", "2i", 0.3803, 0.0542, 0.6809], ["Se", "2i", 0.1728, 0.3803, 0.7231], ["Se", "2i", 0.4046, 0.8087, 0.91], ["S", "2i", 0.2654, 0.9808, 0.4979]]}}, "values": {"formation_energy_eV_per_atom": -1.046, "energy_above_hull_meV_per_atom": 0, "cohesive_energy_eV_per_atom": 3.44, "band_gap_eV": 2.32, "gap_is_direct": false, "least_direct_gap_eV": 2.36, "density_g_per_cm3": 3.16, "volume_Å3_per_atom": 29.81, "magnetic_order": "none", "dimensions_of_bonding": 3, "is_polar": false, "nearest_neighbours_Å": {"Ge–S": 2.29, "Ge–Se": 2.3, "K–Se": 3.25}, "neighbours": {"K1": "5 Se at 3.25 to 3.43 Å and 2 S at 3.29 and 3.71 Å", "K2": "5 Se at 3.31 to 3.44 Å, 2 S at 3.40 and 3.98 Å and 1 K at 4.00 Å [2 more S at 4.39 to 4.50 Å]", "Ge": "2 S at 2.29 and 2.31 Å and 2 Se at 2.30 Å [GeS₂Se₂ tetrahedron, angles 94 to 119°]", "Se1": "1 Ge at 2.30 Å and 5 K at 3.25 to 3.44 Å", "Se2": "1 Ge at 2.30 Å and 5 K at 3.31 to 3.43 Å", "S": "2 Ge at 2.29 and 2.31 Å (86° apart) and 4 K at 3.29 to 3.98 Å"}, "shortest_distances_of_other_pairs_Å": {"Ge–Ge": 3.14, "K–Ge": 3.82}, "lowest_mixture_of_other_formulas": [{"formula": "K2GeSe3", "space_group": "P-1", "share_of_atoms": 0.5, "formation_energy_eV_per_atom": -1.009, "structure_is_from": "the Materials Project"}, {"formula": "K2GeSeS2", "space_group": "P-1", "share_of_atoms": 0.5, "formation_energy_eV_per_atom": -1.08, "structure_is_from": "OQMD"}], "energy_above_that_mixture_meV_per_atom": -2}, "notes_on_the_results": {"notes": ["DFT reaches this structure both by itself and after a learned potential has taken the relaxation's first steps. No distortion of lower symmetry was looked for, except any that an order of spins or orbitals brings, so the crystal may be unstable against one.", "Through its 2 Se and 2 S, Ge shares an edge with 1 Ge. That count leaves out K.", "No moments survive from a start with parallel spins.", "The band gap is indirect, from the zone-boundary point k = (0, 0.5, 0.5) to the zone-boundary point k = (0, 0.5, 0). The least direct gap lies at the zone-boundary point k = (0, 0.5, 0). Here k is in the reciprocal axes of the conventional cell."], "on_the_method": {"known_error": "On compounds with a large volume per atom in our tests, it missed measured formation enthalpies by 0.06 eV per atom and volumes by 1.7% on average. Its competing phases and elements may have used any of our builds. Put on one zero, their energies agreed within 0.13 meV per atom in nine of ten, but about one magnetic run in fifty ended in another state."}}, "run_times": {"relaxation_and_ground_state": ["The learned potential PET-MAD, first guess at the structure, which DFT may not use (12 atoms): 8 s on 4 vCPUs (AMD EPYC).", "r²SCAN+rVV10 single point, 3 runs (12 atoms): from 11 s (120 k-points) to 16 s (36 k-points, spin-polarised) on 16 vCPUs (Intel Xeon), summing to 41 s.", "r²SCAN+rVV10 relaxation, 3 runs (12 atoms): from 8 s (18 k-points, 2 steps) to 13 s (36 k-points, 6 steps) on 16 vCPUs (Intel Xeon), summing to 32 s.", "r²SCAN+rVV10 single point with band energies, 2 runs (12 atoms, 36 k-points): 11 s (bands at 60 k-points) and 19 s (bands at 132 k-points) on 16 vCPUs (Intel Xeon).", "Together these used 28 vCPU-minutes."]}}